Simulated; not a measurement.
{"title": "A matched pair for the selective deposition of HfO₂: Hf(NEtMe)₄, with no inhibitor, on W(110) and on Si₃N₄", "precursor": "Hf(NEtMe)₄ [tetrakis(ethylmethylamido)hafnium]", "series": ["Selective deposition: each precursor, with no inhibitor, on two surfaces. The first is bare W(110), and the second is amorphous Si₃N₄ with 4.3 NH₂ and 4.3 NH per nm²"], "method": "Plane-wave PAW DFT, on periodic slabs. Learned potentials quenched any glass and proposed the poses and paths, and r²SCAN+rVV10 refined the lowest, so it gives the structures, bond lengths and charges. The other functionals' energies are single points on those structures, with hybrids only where the slab has a gap. A lower pose or path may exist, and only a few sorts of first reaction were searched.", "known_errors": "Such calculations failed our test of whether they predict a measured selectivity. A kinetic rule, which we fixed beforehand, turned their energies into a call of growth on one surface, on the other, or with no selectivity. It was right for 22 of 50 published cases (44%), where always saying “no selectivity” is right for 25. Of the 25 selective cases it got 6 and had 3 backwards, and it called 9 of the other 25 selective. Where all the functionals agreed it was right for 19 of 38. On 24 further cases it got 11, as does that same guess. This tests the slabs, the energies and that rule together, and says nothing of any one energy's accuracy. The simpler comparisons of rates that are given here weren't tested themselves, and neither they nor the methods' agreement should be read as a forecast of whether or where a film grows. Each surface is one small, ideal patch, which is taken to stay as it is. A rate is that of the most reactive site that was found, however scarce, so a face with few such sites can seem as reactive as one with many. Steps, grain boundaries, dirt, later reactions, the precursor's decomposition in the gas and the growth of nuclei are left out, so a ratio of first steps' rates isn't a film's selectivity. This method's transition states missed our check against measurements: r²SCAN+rVV10 put 18 of 19, mostly of small molecules on silicon and metals, lower against the gas than experiments do, and was off by 0.38 eV on average (76% of their mean size, or 3.7 decades in a rate at 250 °C), and rev-vdW-DF2 by 0.30 eV (59%). A second check judged r²SCAN+rVV10's mean errors by pass marks that we fixed beforehand. Its measurements are mostly of small molecules, and its desorptions mostly of weakly bound ones, near 200 K. The 55 free-energy barriers to desorption from metals were 22% off, mostly too high, which passes, but is no better than guessing one value for all (rev-vdW-DF2 was 30% off, mostly too low, and misses). Without Au and Ag r²SCAN+rVV10's error is 32%, which would miss. The 31 on bare oxides and graphite were 18% off, which passes (rev-vdW-DF2 was 29% off, and misses). The 20 prefactors of desorption were 1.5 decades off, mostly too high, which only just passes, but is no better than guessing one value for all. The 16 free-energy barriers to a first reaction on metals were 26% off, mostly too low, which misses (rev-vdW-DF2 was 26% off, mostly too low, and misses). The 14 free-energy barriers to a layer's decomposition on metals were 51% off, mostly too high, which misses, and is no better than guessing one value for all (rev-vdW-DF2 was 50% off, and misses). The worst was four times too high, in a perfect layer that left its fragments no free site, and 3 more layers gave no value. The 10 chances that a precursor reacts at a collision were 4.2 decades off, too high in 8, which misses, and is no better than guessing one value for all (rev-vdW-DF2 was 4.0 decades off, too high in 8, and misses). About half of those references are our estimates from the dose that saturates a face, whereas the calculation is for its best site. The 12 chances that H₂ or CH₄ reacts at a collision with a metal were 1.6 decades off, too high in 12, which passes (rev-vdW-DF2 was 1.0 decades off, too high in 10, and passes). The 43 full layers' densities were 27% off, which misses. On metals the outcome was right for 42 of 43 molecules that react on heating, and 18 of 27 that leave whole, which misses. Another 5 of its slowest cases hadn't ended. No rate was checked for a precursor of Mo, Ru or Hf, on a native oxide, or for any precursor on a layer. The Si₃N₄ slab isn't in its lowest form. The values here count from the slab as it was prepared, unless they say otherwise.", "definitions": "Energies are electronic ones, in eV, with no zero-point term. A binding energy, a top and a reaction energy count from the surface and the molecule apart, and are negative where they lie lower. A reaction's top is its highest saddle, or what stands in for one, and its products may lie higher still. Its barrier is that top above the whole molecule's bound state, as it's given. No barrier was searched between that state and the gas or a path's start, so the desorption barrier is taken as the binding's size. A reaction's values are those of the site where its path was followed, and its product may lie lower at another. A table of the fastest reaction's rates takes each method's own fastest at each temperature. A star marks what is bound to the surface, and ·H a molecule or ligand that has taken up a hydrogen.", "rates": {"about": "Rates are by transition-state theory, from each named method's energies on r²SCAN+rVV10's structures, with a value for each temperature. The spread is the range of the methods' logarithms. rev-vdW-DF2 and optB88-vdW are close kin, so their agreement shows little. Gases are ideal, with their translation, rigid rotation, symmetry number and spin. Calculated vibrations are r²SCAN+rVV10's harmonic ones, of the whole molecule and of the surface's light atoms that it engages. A small imaginary one counts as real, and any under 50 cm⁻¹ is raised to that. Estimated vibrations come from a rule of ours, which turns a gas's rigid motions into soft vibrations and is fitted to calculated ones, so their prefactors are only typical ones. On 919 calculated states, most of them outside that fit, it misses the free energy's thermal part by 12% on average (about 13-fold in a rate at 280 °C), and by far more with bulky ligands, so it's shifted to match a like calculated state where there is one. Every site is taken to cover 0.2 nm², to match the calculated one, to ignore its neighbours and to trap each molecule that strikes it while it's empty. Desorption follows from that by detailed balance. “At once” marks a constant over kT/h, about 10¹³ s⁻¹, where this theory fails and no spread is given. A reaction's rate is how fast an unreacted site is converted for good, if that were its only reaction. A product can fall back until its by-product leaves, or until a further step uses it up, which is assumed to take a second. Only the time that a site spends unreacted is counted, so a rate can exceed that step's. An H atom that splits off an arriving molecule on a metal is assumed not to return. The rate includes the wait for a molecule, so it can't exceed the collisions, and methods that all reach that limit may still differ on the barrier. Tunnelling, other conformers and a weakly bound molecule's free gliding are left out, so the spread isn't the whole error. These are single steps on an ideal face, and not rates of growth.", "celsius": [150, 250, 350], "pressures_Pa": {"precursor": 10}}, "surfaces": {"W(110)": {"is": "bare W(110)", "work_function_eV": {"r²SCAN+rVV10": 4.99}}, "Si₃N₄": {"is": "amorphous Si₃N₄ with 4.3 NH₂ and 4.3 NH per nm²", "note": "This is one patch of 1.2 nm² of one glass, whose sites differ from each other and from other patches'. Its top has tetrahedra that share an edge, which may be unusually reactive.", "slab's_band_edges_from_the_vacuum_eV": {"r²SCAN+rVV10": {"highest_filled": -4.53, "lowest_empty": -0.76}, "HSE06-D3(BJ)": {"highest_filled": -5.15, "lowest_empty": -0.75}}}}, "precursor_on_the_clean_surfaces": {"W(110)": {"cell": "1.13 nm², 64 atoms before the gas, 3×3 k-points and 510 eV", "doubts": ["Some of these results are doubtful; see the notes after them."], "whole_molecule": {"held_by": "3 bonds between its Hf and the face's W and 3 bonds between its N and the face's W", "shortest_distances_Å": {"its Hf to the face's W": 3.0, "its N to the face's W": 2.31}, "its_most_stretched_bond": "Hf–N, by 7%", "bader_charge_of_the_bound_molecule_e": -0.41, "binding_energy_eV": {"r²SCAN+rVV10": -3.84, "rev-vdW-DF2": -3.23, "optB88-vdW": -3.2, "spread": "0.64 eV (17%)"}, "vibrations": "calculated", "desorption": {"log10_prefactor_per_second_at_250_C": 23.9, "log10_rate_constant_per_second": {"r²SCAN+rVV10": [-21.7, -12.9, -7.0], "rev-vdW-DF2": [-14.5, -7.1, -2.2], "optB88-vdW": [-14.1, -6.8, -1.9], "spread": [7.6, 6.1, 5.1]}}}, "fastest_reaction_by_r²SCAN+rVV10_at_250_C": {"equation": "Hf(NEtMe)₄ → C₁₂H₃₁HfN₄* + H*, by C–H scission", "doubts": ["Some of these results are doubtful; see the notes after them."], "sort": "scission of one of its C–H bonds", "lengths_at_its_top_Å": {"C–H, parting": 1.49}, "bader_charge_of_the_gas's_atoms_at_its_end_e": -1.27, "barrier_eV": {"r²SCAN+rVV10": 0.43, "rev-vdW-DF2": 0.41, "optB88-vdW": 0.48, "spread": "0.07 eV (16%)"}, "top_eV": {"r²SCAN+rVV10": -3.41, "rev-vdW-DF2": -2.83, "optB88-vdW": -2.72, "spread": "0.69 eV (20%)"}, "reaction_energy_eV": {"r²SCAN+rVV10": -4.76, "rev-vdW-DF2": -4.0, "optB88-vdW": -3.85, "spread": "0.91 eV (19%)"}, "vibrations": "calculated", "log10_prefactor_per_second_at_250_C": 12.9, "notes_on_the_results": {"doubts": ["On its path the molecule comes near its periodic image, so the values include that contact."]}}, "log10_rate_of_the_fastest_reaction_per_site_per_second": {"r²SCAN+rVV10": [4.1, 4.1, 4.0], "rev-vdW-DF2": [4.1, 4.1, 4.0], "optB88-vdW": [4.1, 4.1, 4.0], "spread": [0.0, 0.0, 0.0]}, "other_reactions": [{"equation": "Hf(NEtMe)₄ → Hf(NEtMe)₃* + NEtMe*", "doubts": ["Some of these results are doubtful; see the notes after them."], "r²SCAN+rVV10": {"top_eV": -3.27, "reaction_energy_eV": -3.97}, "notes_on_the_results": {"doubts": ["At 250 °C its product mostly falls back.", "On its path the molecule comes near its periodic image, so the values include that contact.", "Its reaction energy is that of a lower form of the product, to which no way was calculated."]}}], "notes_on_the_results": {"doubts": ["The bound molecule comes within 2.4 Å of its periodic image, so its energy includes that contact."]}}, "Si₃N₄": {"cell": "2.33 nm², 210 atoms before the gas, 1×1 k-points and 510 eV", "whole_molecule": {"held_by": "1 bond between its Hf and the face's N and 1 hydrogen bond between its N and the face's H", "shortest_distances_Å": {"its Hf to the face's N": 2.6, "its N to the face's H": 2.13}, "bader_charge_of_the_bound_molecule_e": -0.02, "binding_energy_eV": {"r²SCAN+rVV10": -1.25, "rev-vdW-DF2": -0.99, "optB88-vdW": -1.36, "HSE06-D3(BJ)": -1.36, "ωB97M-V": -1.38, "spread": "0.39 eV (31%)"}, "vibrations": "calculated", "desorption": {"log10_prefactor_per_second_at_250_C": 21.3, "log10_rate_constant_per_second": {"r²SCAN+rVV10": [7.7, 10.4, 12.1], "rev-vdW-DF2": [10.9, 12.9, "at once"], "optB88-vdW": [6.4, 9.3, 11.2], "HSE06-D3(BJ)": [6.4, 9.3, 11.2], "ωB97M-V": [6.2, 9.1, 11.1], "spread": [4.7, 3.8, null]}}}, "fastest_reaction_by_r²SCAN+rVV10_at_250_C": {"equation": "N–H* + Hf(NEtMe)₄ → N–Hf(NEtMe)₃* + HNEtMe", "sort": "exchange of its NEtMe with the face's N–H", "lengths_at_its_top_Å": {"N–H, parting": 1.29, "H–N, forming": 1.33, "Hf–N, forming": 2.39}, "barrier_eV": {"r²SCAN+rVV10": 0.48, "rev-vdW-DF2": 0.4, "optB88-vdW": 0.41, "HSE06-D3(BJ)": 0.46, "ωB97M-V": 0.57, "spread": "0.17 eV (35%)"}, "top_eV": {"r²SCAN+rVV10": -0.77, "rev-vdW-DF2": -0.58, "optB88-vdW": -0.95, "HSE06-D3(BJ)": -0.9, "ωB97M-V": -0.81, "spread": "0.37 eV (48%)"}, "reaction_energy_with_the_by_product_in_the_gas_eV": {"r²SCAN+rVV10": -0.68, "rev-vdW-DF2": -0.57, "optB88-vdW": -0.83, "HSE06-D3(BJ)": -0.92, "ωB97M-V": -0.81, "spread": "0.35 eV (51%)"}, "the_same_with_the_product_settled_to_a_lower_form_which_the_rates_do_not_use_eV": {"r²SCAN+rVV10": -0.99, "rev-vdW-DF2": -0.86, "optB88-vdW": -1.12, "HSE06-D3(BJ)": -1.21, "ωB97M-V": -1.11, "spread": "0.35 eV (35%)"}, "desorption_barrier_of_the_by_product_eV": {"r²SCAN+rVV10": 0.59, "rev-vdW-DF2": 0.47, "optB88-vdW": 0.63, "HSE06-D3(BJ)": 0.5, "ωB97M-V": 0.66, "spread": "0.19 eV (32%)"}, "vibrations": "calculated", "log10_prefactor_per_second_at_250_C": 12.5}, "log10_rate_of_the_fastest_reaction_per_site_per_second": {"r²SCAN+rVV10": [3.8, 2.3, 1.2], "rev-vdW-DF2": [1.9, 0.6, -0.3], "optB88-vdW": [4.1, 3.8, 2.7], "HSE06-D3(BJ)": [4.1, 3.5, 2.3], "ωB97M-V": [4.0, 2.7, 1.5], "spread": [2.2, 3.2, 3.0]}, "other_reactions": [{"equation": "Hf(NEtMe)₄ → HfC₁₂H₃₂N₄*, with new covalent bonds, with further changes of bonds", "doubts": ["Some of these results are doubtful; see the notes after them."], "r²SCAN+rVV10": {"top_eV": 0.17, "reaction_energy_eV": -2.15}, "notes_on_the_results": {"doubts": ["Bonds other than its own changed too, and the energies include that.", "Its reaction energy is that of a lower form of the product, to which no way was calculated."]}}]}}, "comparison": {"about": "These are calculated steps on ideal slabs, and no forecast of whether or where a film grows, even where the methods agree. A rule that we built on such steps called 22 of 50 published cases of selective deposition rightly (44%), where always saying “no selectivity” gets 25. What follows comes from the same states as the rates above. The precursor's uptake is how often an empty site gains it for at least a second. Where the bound molecule stays that long, every collision is assumed to count, less any that a calculated saddle before that state turns back. Otherwise it's the collisions times the chance of its likeliest reaction that leaves its central atom there. It has a range where a product can fall back or carry that atom off, or where the whole molecule, if it ignored its neighbours, would fill most sites but leaves within a second, as the further step that uses that state up takes a second or no time. Where r²SCAN+rVV10 has a by-product leave within that second, its calculated exit is the further step, and gives no range.", "log10_of_the_precursor's_uptake_on_W(110)_over_that_on_Si₃N₄": {"r²SCAN+rVV10": [0.3, 1.7, 2.8], "rev-vdW-DF2": [2.2, 3.5, 4.3], "optB88-vdW": [0.0, 0.3, 1.3], "spread": [2.2, 3.2, 3.0]}, "at_250_C": "By r²SCAN+rVV10, on W(110) the precursor binds by 3.8 eV and stays, and is assumed to be taken up at every collision, which is an upper limit, as any barrier on its way in is left out. On Si₃N₄ the precursor is taken up by reacting (N–H* + Hf(NEtMe)₄ → N–Hf(NEtMe)₃* + HNEtMe), at about 10^2 s⁻¹. Its calculated uptake is at least tenfold faster on W(110) by r²SCAN+rVV10 and rev-vdW-DF2, but within tenfold on the two by optB88-vdW. It's over 1 s⁻¹ on both by all 3 methods."}, "run_times": {"about": "Measured hours of all the calculations that this pair draws on, most of which other records share. A card is a GPU.", "programs": ["dft", "dft", "PET-MAD-S 1.6.0", "dft-python", "simple-dftd3 1.7"], "r²SCAN+rVV10": {"core_hours": 841.43}, "rev-vdW-DF2": {"core_hours": 22.75}, "optB88-vdW": {"core_hours": 25.44}, "HSE06-D3(BJ)": {"core_hours": 13.86, "card_hours": 0.04}, "ωB97M-V": {"core_hours": 1.31, "card_hours": 0.23}, "searches, and other runs": {"core_hours": 153.61, "card_hours": 0.05}}}